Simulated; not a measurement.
{"formula": "BaZnIn3", "space_group": "I-4m2", "property": "plasma frequency and Fermi velocity", "method": {"name": "r²SCAN", "program": "The DFT code and BoltzTraP2 26.3.1", "known_error": "In our tests on 28 metals, its plasma frequencies missed the measured ones by 13% in the median and were mostly too high, most of all in the magnets Fe and FeSn, at 1.7 and 2.6 times the measured."}, "notes": ["BoltzTraP2 interpolated the bands from 918 irreducible k-points. The sums over the Fermi surface are at 300 K, without spin–orbit coupling. The plasma frequency is Drude's, unscreened. All electrons are taken to have one mean free path λ, which isn't calculated. Correlations that make electrons heavier are left out."], "caution": "The crystal's structure or ground state is in some doubt; see the notes after the results.", "values": {"plasma_frequency_eV": 4.6, "rms_fermi_velocity_1e5_m_per_s": 7.94, "resistivity_times_mean_free_path_1e-16_ohm_m2": 19.2, "lowest_plasma_frequency_eV": 3.83, "highest_plasma_frequency_eV": 4.94, "resistivity_times_mean_free_path_along_best_axis_1e-16_ohm_m2": 17.1, "resistivity_times_mean_free_path_along_worst_axis_1e-16_ohm_m2": 25.4}, "structure": {"cell": {"a": 4.83, "c": 12.011}, "sites": [["Ba", "2a", 0, 0, 0], ["Zn", "2c", 0, 0.5, 0.25], ["In", "2d", 0, 0.5, 0.75], ["In", "4e", 0, 0, 0.3802]], "relaxed_in": "r²SCAN", "starting_structure": "a calculated one from the Open Quantum Materials Database"}, "ground_state": {"method": "r²SCAN", "program": "dft", "energy_above_hull_meV_per_atom": 41, "magnetic_order": "none"}, "notes_on_the_results": {"notes": ["The plasma frequency is 4.94 eV in the ab plane and 3.83 along c, with a root mean square of 4.60. On their own k-mesh, these sums have 0.36 states per eV and atom at the Fermi level.", "The resistivity times λ is 17.1 × 10⁻¹⁶ Ω m² in the ab plane and 25.4 along c, with a harmonic mean of 19.2.", "The remaining notes are on the crystal's structure and ground state.", "The crystal lies 41 meV per atom above another structure of this formula, one from the Materials Project in space group I4mm."]}, "run_times": {"this_property": ["r²SCAN single point with band energies, 2 runs (5 atoms, 400 k-points): 22 s (bands at 60 k-points) and 54 s (bands at 153 k-points) on 4 vCPUs (Intel Xeon).", "r²SCAN single point with band energies, 5 runs (5 atoms, 400 k-points): from 6 s (bands at 338 k-points) to 23 s (bands at 918 k-points) on 16 vCPUs (Intel Xeon), summing to 60 s.", "BoltzTraP2, band interpolation and Boltzmann transport, 4 runs (5 atoms): from 7 s (3 bands, 60 irreducible k-points) to 11 s (4 bands, 918 irreducible k-points) on 4 vCPUs (AMD EPYC), summing to 34 s.", "Together these used 23 vCPU-minutes."]}}